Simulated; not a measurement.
{"formula": "ScSbSe3", "space_group": "P2_1/m", "property": "point defect", "of": {"defect": "Sb on Se's site", "site": ["Se", "2e", 0.397, 0.25, 0.1587]}, "method": {"name": "r²SCAN+rVV10 supercell at one k-point, searched from several starting structures in PBEsol, corrected for its size, and set against HSE06's band edges", "program": "VASP 6.6.1, with our DFT code for the band edges and the permittivity, and pydefect 0.10.1 for the correction", "known_error": "This sort of defect wasn't checked systematically, but donors' levels deeper than 0.1 eV were 0.4 eV from measured ones on average, and anion vacancies' 0.6 eV; formation energies were 0.5 eV off for Schottky and Frenkel pairs, nearly all in halides, and a like calculation of neutral oxygen vacancies was 0.8 eV off."}, "notes": ["Only the nearest neighbours are listed, so longer bonds may be left out.", "The remaining notes are on the crystal's structure and ground state.", "Without spin–orbit coupling, a narrow gap in r²SCAN+rVV10 of a compound of Sb, Te, Hg or Tl can be too wide as well as too narrow."], "values": {"host_band_gap_eV": 1.13, "stable_charges": [0, -1], "transition_levels": [{"charges": "0/-1", "above_valence_band_eV": 0.03, "below_conduction_band_eV": 1.1, "kind": "shallow acceptor"}], "formation_energy_with_fermi_level_at_valence_band_top_eV": {"0": 1.23, "-1": 1.26}, "formation_energy_with_fermi_level_in_mid_gap_eV": 0.69, "growth_for_these_energies": {"favours_the_defect": "most", "chemical_potentials_from_elements_at_0_K_eV": {"Sb": 0.0, "Se": -0.48}, "in_equilibrium_with": ["the phases into which the crystal would decompose, in its place", "elemental Sb", "solid Sb₂Se₃ from the Materials Project"]}, "opposite_growth": {"chemical_potentials_from_elements_at_0_K_eV": {"Sb": -0.71, "Se": -0.01}, "in_equilibrium_with": ["the phases into which the crystal would decompose, in its place", "solid Sb₂Se₃ from the Materials Project", "solid SbSe₂ (structure by analogy)"], "adds_to_formation_energy_eV": 1.18}}, "structure": {"cell": {"a": 7.007, "b": 3.888, "c": 9.657, "beta": 89.94}, "sites": [["Sc", "2e", 0.0688, 0.25, 0.326], ["Sb", "2e", 0.4195, 0.25, 0.7017], ["Se", "2e", 0.0876, 0.25, 0.8323], ["Se", "2e", 0.397, 0.25, 0.1587], ["Se", "2e", 0.7772, 0.25, 0.5095]], "relaxed_in": "r²SCAN+rVV10", "starting_structure": "a calculated one from the Alexandria database"}, "ground_state": {"method": "r²SCAN+rVV10", "program": "our DFT code", "energy_above_hull_meV_per_atom": 27, "magnetic_order": "none"}, "notes_on_the_results": {"notes": ["Charges from +1 to −1 were calculated, in a supercell of 50 atoms whose images lie 10.5 Å apart. There, at one mean-value k-point, away from Γ, VASP relaxed ten defect structures with PBEsol, and then, with r²SCAN+rVV10, the best at each charge that the defect held. A relaxation stops, often at its first step in the second functional, once it is predicted to gain under 4 meV more in the first or 8 meV in the second, and that gain is counted. One that runs out of steps may have up to 50 meV left. The size correction (after Kumagai and Oba) uses a static permittivity of 8 to 26 by axis. Of three sites it is on the one that is lowest at a charge of −1, by 0.48 and 0.61 eV in PBEsol. Its other charges were started only there, and on another site its levels may differ.", "Aligned by the mean electrostatic potential, HSE06's valence-band top lies 0.10 eV below r²SCAN+rVV10's, and its conduction-band bottom 0.26 eV above r²SCAN+rVV10's, whose gap is 0.78 eV with the supercell's settings. These values leave out spin–orbit coupling, which narrows the ground state's gap by 0.04 eV. Unless it is said below, a deep level stays put while those edges move, so its depth changes by that edge's shift.", "The level (0/−1) is shallow: no deeper state of its hole was found by a search that began in PBEsol, and a hydrogen-like model with a calculated band mass of 0.59 free-electron masses binds it by roughly 0.028 eV.", "At a charge of −1, it has 2 Sb at 2.81 Å and 1 Sc at 2.96 Å, where Se had 2 Sb at 2.69 Å and 1 Sc at 2.81 Å, and lies 0.3 Å off the site.", "These energies put the crystal 27 meV per atom above its competing phases of other formulas, which is within the functional's error, so it is taken as level with them, which narrows the chemical potentials' range or fixes them."]}, "run_times": {"this_property": ["Our DFT code, r²SCAN single point, 2 runs (10 atoms): 7 s (36 k-points) and 13 s (144 k-points) on 4 vCPUs (AMD EPYC).", "Our DFT code, r²SCAN single point with band energies (10 atoms, 96 k-points, bands at 139 k-points): 12 s on 16 vCPUs (AMD EPYC).", "Our DFT code, r²SCAN single point with band energies, 2 runs (10 atoms): 13 s (72 k-points, bands at 4 k-points) and 18 s (96 k-points, bands at 40 k-points) on 4 vCPUs (AMD EPYC).", "Our DFT code, HSE06 single point with band energies (10 atoms, 72 k-points, bands at 2 k-points): 2.9 min on 16 vCPUs (AMD EPYC).", "Our DFT code, r²SCAN DFPT Γ-point phonons, permittivity and Born charges with their ground state (10 atoms, 96 k-points, further k-points of its own for the field's response): 82 s on 16 vCPUs (AMD EPYC).", "pydefect, finite-size charge corrections, 9 runs: 2 to 3 s each on 4 vCPUs, summing to 21 s.", "Its runs, timed or not, include those on the perfect crystal, and any on an element, but not those behind its hull of competing phases."]}}